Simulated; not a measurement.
{"title": "SiCl₄ leaving (*Si)SiCl₃, with a neighbour's Cl, on Si(111), with one Cl on each top Si atom (after 2 HCl)", "sort": "elimination of a saturated product", "process": "chemical etching, by neutral molecules or atoms in a vacuum, with no ions, light or solvent", "equation": "(*Si)SiCl₃ + *Si–Cl → *Si–*Si + SiCl₄(g), where the two that stay were already bonded before the step", "notation": "A star marks an atom that is bound to the rest of the solid, a dot a dangling bond, and (g) one molecule or atom in the gas.", "surface": "Si(111), with one Cl on each top Si atom. The surface had already been through (*Si)₃SiCl + HCl(g) → (*Si)₂SiCl₂ + *SiH. Then came (*Si)₂SiCl₂ + HCl(g) → (*Si)SiCl₃ + *SiH. Each earlier step gave the lowest such product that a search found, whatever its barrier.", "series": [{"series": "A surface atom takes a neighbour's end group (the atom's end groups: Cl₃; the atom's bonds to the solid: 1; the earlier steps: 2 × HCl; the group that moves: Cl)", "what_changes": "the surface and its site", "here": "Si(111), with one Cl on each top Si atom; site 1; (*Si)SiCl₃"}], "method": {"slab": "The slab was cut from the bulk crystal, with 3 bilayers and an H-capped back. The lowest bilayer and its H are held. For this record DFT relaxed all but the 27 held atoms of the slab's 76 (Si₅₄H₁₁Cl₁₁), in a periodic cell of 11.53 by 11.53 Å at 120° (1.15 nm²) that is 27.5 Å high.", "dft": "Plane-wave PAW DFT, with a cutoff of 510 eV (around which the plane waves fade out), a 2×2 mesh of k-points shifted from Γ by 0.5 and 0.5 of a step, Gaussian smearing of 0.01 eV and a dipole correction. Each gas is one molecule in a box, at the same cutoff. Structures were converged on r²SCAN+rVV10's own forces, to 0.03 eV/Å unless a doubt says otherwise, by our optimiser, in which a learned potential only chooses the next point. Each energy is then a single point with a search for lower electronic states, magnetic ones included. The values in HSE06-D3(BJ), rev-vdW-DF2 and RPBE are such single points on r²SCAN+rVV10's structures, and not those methods' own minima or saddles. RPBE has no dispersion term, so can put a state that dispersion binds, as it does a large adsorbed molecule, far too high.", "search": "Paths were searched with the potential PET-MAD (PET-MAD-S 1.6, learned from r²SCAN without spin), with D3(BJ) added. From 3 choices of reacting atoms it relaxed 99 poses with the bonds half made, tried to climb from 5 of them to saddles, and drove the bonds from 26 other starts, and found 6 paths, repeats included. 3 of the lowest paths were then tried in DFT. The record gives the lowest, preferring those without side reactions. Each saddle has a negative curvature in DFT, and was followed down on both sides. A lower path, or another reaction altogether, may exist. Beside those counts, a second search from 23 new starts, with another learned potential, offered DFT two further paths. The lowest product was also sought by a second search, from new starts.", "clusters": "A value “on a cluster” is the slab's in HSE06-D3(BJ), plus the named method's less HSE06-D3(BJ)'s on H12Cl4Si7, which is cut from each structure around the reacting atoms, with H on its 12 cut bonds. A gas is its own cluster. Those runs are the DFT code's, all-electron and scalar-relativistic, with the functionals in x2c-TZVPPall with added diffuse functions, and with no counterpoise correction. CCSD(T) is on restricted Hartree–Fock orbitals, with a frozen core and frozen natural orbitals, in x2c-TZVPPall, and MP2 adds the step to x2c-QZVPPall with diffuse functions, without extrapolating. Whatever the cluster leaves out, such as most of a molecule's binding by dispersion, stays the hybrid's. The lowest product has a cluster of its own, around its reacting atoms and any other changed bonds, which is cut from the surface before the step too. No test of that cut is given.", "zero_point_terms": "They are harmonic, from the vibrations of 11 atoms at and around the reacting bonds, with all the others held."}, "known_errors": ["Against seven measured activation energies of eliminations from silanes, halodisilanes and germanes in the gas, r²SCAN+rVV10 with zero-point terms was off by 0.18 eV on average (8%), and missed our mark on the changes between like reactions (0.28 eV off, or about 100% of their mean size). On those molecules ωB97M-V (7%) and CCSD(T) (5%) met our marks. Taking SiF₂, SiCl₂, GeCl₂ or GeBr₂ out of a whole dimer on a perfect (100) terrace needed about twice the energy that their measured desorption temperatures imply (2.1 eV or 93% more, for an assumed prefactor of 10¹⁴ per second), which missed our mark, so a real face probably loses them by another route.", "In a random 44 steps with a whole barrier, a harder search from another seed moved that by a mean 0.04 eV (3%), and lowered no highest saddle by over 0.05 eV, but in two it found only a barrier 0.3 or 0.5 eV (5 or 48%) higher. Of eight with a partial or stray path, it lowered one by 1.05 eV (75% of those barriers' mean). Of 11 with no barrier, it gave a saddle in one. ", "Energies are electronic ones, extrapolated to no smearing, with no zero-point, thermal or entropy terms and no spin–orbit coupling. They hold for this slab and coverage, and the slab's size wasn't varied for this case.", "A surface that earlier steps prepared may not be in its lowest form. ", "The earlier steps leave the group in a pit, where its neighbours' new atoms can press on it, and its leaving relieves that strain. "], "doubts": ["Some of these results are doubtful; see the notes after them."], "reacting_bonds": {"mechanism_searched": "The reacting Si atom takes Cl from a nearby atom, and leaves. The two atoms that lose a bond are free to join.", "site_and_mechanism": "from a nearby atom", "bonds_to_form": ["Si46–Cl65"], "bonds_to_break": ["Si47–Cl65", "Si46–Si43"], "pairs_that_the_search_drew_together": ["Si47–Si43"]}, "outcome": "Two saddles were found on the path. The step's largest rise is from the path's end to the products apart.", "values": [{"quantity": "barrier", "definition": "The energy of saddle 1 less that of the surface before the step. It's the path's largest rise from a minimum to a later saddle. Each method takes its own largest such value, among the sound states that it calculated, so in HSE06-D3(BJ) it's from the surface before the step to saddle 2. Another of the path's saddles or minima, which is less sure or has reacted further, would give 0.14 eV in RPBE.", "eV": {"r²SCAN+rVV10": 0.43, "CCSD(T) on a cluster": null, "HSE06-D3(BJ)": 0.46, "rev-vdW-DF2": 0.28, "RPBE": -0.21, "ωB97M-V on a cluster": null}, "agreement": "The slab's 3 methods with dispersion span 0.18 eV, or 42% of r²SCAN+rVV10's value. RPBE, without dispersion, has the opposite sign to r²SCAN+rVV10.", "zero_point_term_to_add_eV": {"r²SCAN+rVV10": -0.04}}, {"quantity": "reverse barrier", "definition": "The energy of saddle 1 less that of the path's end. It's the largest such rise on the way back from the path's end. Each method takes its own largest such value, among the sound states that it calculated, so in HSE06-D3(BJ) it's from the path's end to saddle 2.", "eV": {"r²SCAN+rVV10": 0.97, "CCSD(T) on a cluster": null, "HSE06-D3(BJ)": 1.0, "rev-vdW-DF2": 0.89, "RPBE": 1.55, "ωB97M-V on a cluster": null}, "agreement": "The slab's 3 methods with dispersion span 0.11 eV, or 11% of r²SCAN+rVV10's value.", "zero_point_term_to_add_eV": {"r²SCAN+rVV10": -0.01}}, {"quantity": "largest rise", "definition": "Each method's own largest rise from one state to a later one, between the reactants and the products, among the states that it calculated. In r²SCAN+rVV10 it's from the path's end to the products apart. In r²SCAN+rVV10 its surface after the step lies 0.17 eV above the lowest product found, so a better way to the gas may need up to that much less.", "eV": {"r²SCAN+rVV10": 0.56, "CCSD(T) on a cluster": null, "HSE06-D3(BJ)": 0.73, "rev-vdW-DF2": 0.56, "RPBE": 0.14, "ωB97M-V on a cluster": 0.69}, "agreement": "The slab's 3 methods with dispersion span 0.17 eV, or 30% of r²SCAN+rVV10's value.", "zero_point_term_to_add_eV": {"r²SCAN+rVV10": -0.01}}, {"quantity": "reaction energy", "definition": "The energy of the products apart less that of the surface before the step. It's negative where the step releases energy. The surface after was relaxed from this path's end, and may not be in its lowest form.", "eV": {"r²SCAN+rVV10": 0.02, "CCSD(T) on a cluster": null, "HSE06-D3(BJ)": 0.2, "rev-vdW-DF2": -0.05, "RPBE": -2.15, "ωB97M-V on a cluster": 0.1}, "agreement": "The slab's 3 methods with dispersion disagree on the sign, and span 0.25 eV.", "zero_point_term_to_add_eV": {"r²SCAN+rVV10": -0.04}}, {"quantity": "reaction energy to the lowest product found", "definition": "The same equation's energy, to the lowest product of a separate search over sites and conformers, which a learned potential proposed and DFT relaxed. No path to that product was calculated. This case's series take this value. Its route or site: from a nearby atom. In it Si43 is bonded to Si47, Si28 and Si52; Si47 is bonded to Si43, Si38 and Si44.", "eV": {"r²SCAN+rVV10": -0.15, "CCSD(T) on a cluster": 0.0, "HSE06-D3(BJ)": 0.13, "rev-vdW-DF2": -0.25, "RPBE": -2.4, "ωB97M-V on a cluster": 0.0}, "agreement": "The slab's 3 methods with dispersion disagree on the sign, and span 0.38 eV, or 253% of r²SCAN+rVV10's value. RPBE, without dispersion, has the same sign as r²SCAN+rVV10."}, {"quantity": "reaction energy before anything leaves", "definition": "The energy of the path's end less that of the surface before the step.", "eV": {"r²SCAN+rVV10": -0.54, "CCSD(T) on a cluster": -0.59, "HSE06-D3(BJ)": -0.53, "rev-vdW-DF2": -0.61, "RPBE": -1.76, "ωB97M-V on a cluster": -0.59}, "agreement": "The slab's 3 methods with dispersion agree on the sign, and span 0.08 eV, or 15% of r²SCAN+rVV10's value. RPBE, without dispersion, has the same sign as r²SCAN+rVV10.", "zero_point_term_to_add_eV": {"r²SCAN+rVV10": -0.03}}, {"quantity": "desorption energy of what leaves", "definition": "The energy of the products apart less that of the path's end. It includes the surface's relaxation afterwards, and no barrier to it was searched for. In r²SCAN+rVV10 its surface after the step lies 0.17 eV above the lowest product found, so a better way to the gas may need up to that much less.", "eV": {"r²SCAN+rVV10": 0.56, "CCSD(T) on a cluster": null, "HSE06-D3(BJ)": 0.73, "rev-vdW-DF2": 0.56, "RPBE": -0.39, "ωB97M-V on a cluster": 0.69}, "agreement": "The slab's 3 methods with dispersion agree on the sign, and span 0.17 eV, or 30% of r²SCAN+rVV10's value. RPBE, without dispersion, has the opposite sign to r²SCAN+rVV10.", "zero_point_term_to_add_eV": {"r²SCAN+rVV10": -0.01}}], "rate_constants": {"about": "log₁₀ of rates in s⁻¹ over one saddle at one site, by harmonic transition-state theory. Each takes its method's energies, and r²SCAN+rVV10's quantum vibrations of the atoms that the zero-point terms cover, with those under 50 cm⁻¹ raised to that. The spread is that of the methods with dispersion. It isn't the whole error, since tunnelling, other paths, anharmonic motion and the other atoms' entropy are left out. None is given where a barrier is too low for the theory, or from a molecule that the method binds by under 3kT. They haven't been checked against measurements, and aren't rates of growth or etching.", "tables": [{"of": "From the surface before the step over saddle 1. Another stretch of the step rises by more than this barrier, so the whole step can be slower.", "rates": [{"celsius": 25, "log10_per_second": {"r²SCAN+rVV10": 6.7, "HSE06-D3(BJ)": 6.3, "rev-vdW-DF2": 9.2, "RPBE": null}, "spread_in_decades": 2.9}, {"celsius": 250, "log10_per_second": {"r²SCAN+rVV10": 9.7, "HSE06-D3(BJ)": 9.5, "rev-vdW-DF2": 11.2, "RPBE": null}, "spread_in_decades": 1.7}, {"celsius": 600, "log10_per_second": {"r²SCAN+rVV10": 11.4, "HSE06-D3(BJ)": 11.2, "rev-vdW-DF2": 12.2, "RPBE": null}, "spread_in_decades": 1.0}]}, {"of": "Backwards from the path's end over saddle 1.", "rates": [{"celsius": 25, "log10_per_second": {"r²SCAN+rVV10": -4.4, "HSE06-D3(BJ)": -4.7, "rev-vdW-DF2": -3.1, "RPBE": null}, "spread_in_decades": 1.6}, {"celsius": 250, "log10_per_second": {"r²SCAN+rVV10": 2.6, "HSE06-D3(BJ)": 2.4, "rev-vdW-DF2": 3.3, "RPBE": null}, "spread_in_decades": 0.9}, {"celsius": 600, "log10_per_second": {"r²SCAN+rVV10": 6.3, "HSE06-D3(BJ)": 6.2, "rev-vdW-DF2": 6.7, "RPBE": null}, "spread_in_decades": 0.5}]}]}, "notes": ["CCSD(T) on a cluster gave no energy for saddle 1, intermediate 1, saddle 2 and the surface after the step. A closed shell or a doublet on the cluster can't stand for the slab's spin.", "rev-vdW-DF2's values are less sure, since the program warned of intermediate 1 (changed spin).", "RPBE's values are less sure, since the program warned of intermediate 1 (changed spin).", "ωB97M-V on a cluster gave no energy for saddle 1, intermediate 1 and saddle 2. A closed shell or a doublet on the cluster can't stand for the slab's spin."], "states": {"about": "All of these are r²SCAN+rVV10's, unless a key names another method. An atom's number is its place in the cell, and a bonded neighbour is any atom within about 1.3 times the sum of the covalent radii, which at a saddle can be a mere contact. Energies count from the surface before the step, with any arriving gas far away. An imaginary wavenumber is from DFT's curvature along a direction that the optimiser's model gave, so its size is a lower limit. Bader's charges are left out where their basins were doubtful, and on a slab with covalent bonds between like atoms, where their signs can mislead. Löwdin's are on another scale, and are too positive by the electrons that their orbitals miss, as their mean shows. Atoms' moments are Hirshfeld's. A slab's gap and edges are those of the whole thin slab at its k-points, surface states and underside included, so they aren't the material's own. Those points omit Γ, so they can overstate even the slab's gap, and serve only to compare states. Where a molecule has no bound empty level, its LUMO is a state of its box. The dipole is the whole cell's, and is positive where its positive end is on top.", "in_order": [{"state": "the surface before the step", "is": "a minimum", "energy_eV": 0.0, "lengths_Å": {"Si46–Cl65": 3.4, "Si47–Cl65": 2.06, "Si46–Si43": 2.5, "Si47–Si43": 2.34}, "bonded_neighbours_Å": {"Si43": "Si47 2.34, Si52 2.35, Si46 2.50, Si28 2.56", "Si46": "Cl73 2.03, Cl75 2.03, Cl64 2.04, Si43 2.50", "Si47": "Cl65 2.06, Si44 2.33, Si43 2.34, Si38 2.37", "Cl65": "Si47 2.06"}, "loewdin_charges_e": {"Si43": -0.04, "Si46": 0.87, "Si47": 0.38, "Cl65": -0.19, "mean of all atoms": 0.05}, "gap_eV": {"r²SCAN+rVV10": 1.4, "HSE06-D3(BJ)": 1.84}, "band_edges_from_the_vacuum_eV": {"r²SCAN+rVV10": {"highest_filled": -6.06, "lowest_empty": -4.66}, "HSE06-D3(BJ)": {"highest_filled": -6.38, "lowest_empty": -4.55}}, "dipole_e_Å": -0.66}, {"state": "the path's start", "is": "a minimum", "energy_eV": 0.0, "lengths_Å": {"Si46–Cl65": 3.89, "Si47–Cl65": 2.06, "Si46–Si43": 2.5, "Si47–Si43": 2.35}}, {"state": "saddle 1", "is": "a saddle", "energy_eV": 0.43, "lengths_Å": {"Si46–Cl65": 3.43, "Si47–Cl65": 2.05, "Si46–Si43": 3.37, "Si47–Si43": 2.33}, "angles_deg": {"Si47–Cl65–Si46": 94, "Si43–Si46–Cl65": 62}, "imaginary_wavenumber_per_cm": 149, "bonded_neighbours_Å": {"Si43": "Si52 2.33, Si47 2.33, Si28 2.48", "Si46": "Cl64 2.04, Cl73 2.05, Cl75 2.05", "Si47": "Cl65 2.05, Si43 2.33, Si44 2.34, Si38 2.36", "Cl65": "Si47 2.05"}, "loewdin_charges_e": {"Si43": 0.0, "Si46": 0.81, "Si47": 0.39, "Cl65": -0.18, "mean of all atoms": 0.05}, "moments_muB": {"cell": 0.0, "Si46": 0.2, "Si43": -0.16}, "gap_eV": {"r²SCAN+rVV10": 0.87, "HSE06-D3(BJ)": 1.28}, "dipole_e_Å": -0.73}, {"state": "intermediate 1", "is": "a minimum", "energy_eV": -0.06, "lengths_Å": {"Si46–Cl65": 3.45, "Si47–Cl65": 2.07, "Si46–Si43": 4.94, "Si47–Si43": 2.33}, "bonded_neighbours_Å": {"Si43": "Si52 2.33, Si47 2.33, Si28 2.34", "Si46": "Cl73 2.04, Cl75 2.05, Cl64 2.05", "Si47": "Cl65 2.07, Si43 2.33, Si38 2.35, Si44 2.35", "Cl65": "Si47 2.07"}, "loewdin_charges_e": {"Si43": 0.0, "Si46": 0.86, "Si47": 0.39, "Cl65": -0.19, "mean of all atoms": 0.05}, "moments_muB": {"cell": 0.0, "Si46": 0.6, "Si43": -0.51, "Cl73": 0.11, "Cl75": 0.11}, "gap_eV": {"r²SCAN+rVV10": 0.98, "HSE06-D3(BJ)": 1.32}, "dipole_e_Å": -0.71}, {"state": "saddle 2", "is": "a saddle", "energy_eV": 0.24, "lengths_Å": {"Si46–Cl65": 2.55, "Si47–Cl65": 2.2, "Si46–Si43": 4.86, "Si47–Si43": 2.31}, "angles_deg": {"Si47–Cl65–Si46": 136, "Si43–Si46–Cl65": 47}, "imaginary_wavenumber_per_cm": 190, "bonded_neighbours_Å": {"Si43": "Si47 2.31, Si28 2.33, Si52 2.33", "Si46": "Cl75 2.03, Cl64 2.03, Cl73 2.04, Cl65 2.55", "Si47": "Cl65 2.20, Si43 2.31, Si38 2.34, Si44 2.34", "Cl65": "Si47 2.20, Si46 2.55"}, "loewdin_charges_e": {"Si43": -0.06, "Si46": 0.96, "Si47": 0.29, "Cl65": -0.15, "mean of all atoms": 0.05}, "moments_muB": {"cell": 0.0, "Si43": 0.38, "Si46": -0.3}, "gap_eV": {"r²SCAN+rVV10": 0.23, "HSE06-D3(BJ)": 0.39}, "dipole_e_Å": -0.51}, {"state": "the path's end", "is": "a minimum", "energy_eV": -0.54, "lengths_Å": {"Si46–Cl65": 2.05, "Si47–Cl65": 3.15, "Si46–Si43": 4.76, "Si47–Si43": 2.26}, "bonded_neighbours_Å": {"Si43": "Si47 2.26, Si52 2.35, Si28 2.37", "Si46": "Cl73 2.02, Cl75 2.02, Cl64 2.02, Cl65 2.05", "Si47": "Si43 2.26, Si44 2.31, Si38 2.34", "Cl65": "Si46 2.05"}, "loewdin_charges_e": {"Si43": -0.14, "Si46": 1.17, "Si47": 0.24, "Cl65": -0.18, "mean of all atoms": 0.05}, "gap_eV": {"r²SCAN+rVV10": 0.77, "HSE06-D3(BJ)": 1.15}, "dipole_e_Å": -0.47}, {"state": "the surface after the step", "is": "a minimum", "lengths_Å": {"Si47–Si43": 2.25}, "bonded_neighbours_Å": {"Si43": "Si47 2.25, Si52 2.35, Si28 2.36", "Si47": "Si43 2.25, Si44 2.30, Si38 2.33"}, "loewdin_charges_e": {"Si43": -0.11, "Si47": 0.2, "mean of all atoms": 0.04}, "gap_eV": {"r²SCAN+rVV10": 0.7, "HSE06-D3(BJ)": 1.07}, "band_edges_from_the_vacuum_eV": {"r²SCAN+rVV10": {"highest_filled": -5.75, "lowest_empty": -5.05}, "HSE06-D3(BJ)": {"highest_filled": -6.0, "lowest_empty": -4.92}}, "dipole_e_Å": -0.63}, {"state": "the leaving gas", "is": "a molecule of SiCl₄", "lengths_Å": {"Si46–Cl65": 2.02}, "bonded_neighbours_Å": {"Si46": "Cl64 2.02, Cl75 2.02, Cl73 2.02, Cl65 2.02", "Cl65": "Si46 2.02"}, "loewdin_charges_e": {"Si46": 1.19, "Cl65": -0.2, "mean of all atoms": 0.08}, "homo_lumo_gap_eV": {"r²SCAN+rVV10": 7.08, "HSE06-D3(BJ)": 7.89}}]}, "structures": {"about": "Positions in Å of the reacting groups and the atoms that hold them, with the vacuum along +z. The minima and saddles are r²SCAN+rVV10's. The slab is periodic in its plane, so two bonded atoms may be printed a cell apart.", "the path's start": "Si28 2.01 5.53 11.66; Si38 3.77 8.92 13.71; Si43 1.87 5.64 14.22; Si44 -0.12 8.96 13.70; Si46 2.89 4.90 16.38; Si47 1.80 7.97 14.54; Si52 -0.13 4.48 14.61; Cl64 4.90 4.64 16.56; Cl65 1.77 8.62 16.49; Cl73 2.24 3.04 16.86; Cl75 2.38 6.00 18.01", "saddle 1": "Si28 1.98 5.51 11.62; Si38 3.81 8.90 13.77; Si43 1.90 5.56 14.10; Si44 -0.05 8.91 13.70; Si46 2.95 4.95 17.24; Si47 1.85 7.84 14.54; Si52 -0.10 4.46 14.54; Cl64 4.67 3.97 16.75; Cl65 1.64 8.05 16.57; Cl73 1.96 3.69 18.52; Cl75 3.54 6.44 18.52", "saddle 2": "Si28 1.93 5.55 11.43; Si38 3.86 8.88 13.75; Si43 1.93 5.51 13.76; Si44 0.02 8.84 13.79; Si46 2.74 6.15 18.51; Si47 1.96 7.72 14.46; Si52 0.01 4.44 14.52; Cl64 3.72 4.67 17.51; Cl65 1.92 7.70 16.66; Cl73 1.30 5.37 19.72; Cl75 4.04 7.25 19.62", "the path's end": "Si28 1.94 5.56 11.48; Si38 3.83 8.85 13.72; Si43 2.07 5.32 13.84; Si44 -0.03 8.83 13.81; Si46 2.70 6.38 18.43; Si47 1.90 7.57 14.03; Si52 -0.02 4.45 14.48; Cl64 3.56 4.90 17.37; Cl65 1.90 7.78 17.17; Cl73 1.23 5.65 19.60; Cl75 4.07 7.29 19.61"}, "notes_on_the_results": {"doubts": ["The layer is crowded, with a Cl of the reacting atom 2.85 Å from another atom's, and the energies include that strain or its relief.", "DFT gives intermediate 1 an imaginary vibration, of 202i cm⁻¹, so it may be no true minimum."]}, "run_times": ["search for the lowest product with the learned potential PET-MAD and D3(BJ), 3 runs (74 to 76 atoms): 134 to 181 s each on 16 vCPUs (AMD EPYC).", "r²SCAN+rVV10 relaxation, with the learned potential PET-MAD choosing the steps, 8 runs (71 to 76 atoms): 32 to 219 s each on 16 vCPUs (AMD EPYC, Intel Xeon).", "r²SCAN+rVV10 single point, with a search for lower electronic states, 15 runs (71 to 76 atoms): 49 to 332 s each on 16 vCPUs (AMD EPYC, Intel Xeon).", "r²SCAN+rVV10 relaxation of a molecule in the DFT code, with the learned potential PET-MAD choosing the steps, 3 runs (2 to 5 atoms): 11 to 20 s each on 8 vCPUs (AMD EPYC, Intel Xeon).", "r²SCAN+rVV10 single point of a molecule in the DFT code, with a search for lower electronic states, 3 runs (2 to 5 atoms): 14 to 33 s each on 8 vCPUs (AMD EPYC, Intel Xeon).", "relaxations with the learned potential PET-MAD and D3(BJ) (76 atoms): 101 s on 8 vCPUs (Intel Xeon).", "search for the step's paths with the learned potential PET-MAD and D3(BJ) (76 atoms): 2,178 s on 16 vCPUs (Intel Xeon).", "starts for a second search with the learned potential PET-MAD and D3(BJ) (76 atoms): 223 s on 8 vCPUs (AMD EPYC).", "searches for saddles and their ends with a learned potential, and not DFT (76 atoms): 101 s on one shared H100.", "single points on a second search's paths with the learned potential PET-MAD and D3(BJ) (76 atoms): 69 s on 4 vCPUs (AMD EPYC).", "r²SCAN+rVV10 search for saddles and their ends in the DFT code, with the learned potential PET-MAD choosing the steps (76 atoms): 2,763 s on 16 vCPUs (AMD EPYC).", "first guesses at the step's saddles with the learned potential PET-MAD and D3(BJ) (76 atoms): 119 s on 16 vCPUs (Intel Xeon).", "relaxations with a learned potential, and not DFT (71 atoms): 7 s on one shared H100.", "checks of the proposed structures with the learned potential PET-MAD and D3(BJ) (76 atoms): 31 s on 8 vCPUs (Intel Xeon).", "rev-vdW-DF2 single point, with a search for lower electronic states, 2 runs (71 to 76 atoms): 33 to 75 s each on 16 vCPUs (AMD EPYC).", "RPBE single point, with a search for lower electronic states, 2 runs (71 to 76 atoms): 34 to 61 s each on 16 vCPUs (AMD EPYC, Intel Xeon).", "HSE06-D3(BJ) single point, with a search for lower electronic states (71 atoms): 319 s on 16 vCPUs (Intel Xeon 6975P-C).", "rev-vdW-DF2 single point of a molecule in the DFT code, with a search for lower electronic states (5 atoms): 12 s on 8 vCPUs (AMD EPYC).", "RPBE single point of a molecule in the DFT code, with a search for lower electronic states (5 atoms): 7 s on 8 vCPUs (AMD EPYC).", "HSE06-D3(BJ) single point of a molecule in the DFT code, with a search for lower electronic states (5 atoms): 13 s on 8 vCPUs (AMD EPYC).", "HSE06-D3(BJ) single point, with a search for lower electronic states (76 atoms): 13 s on one H200.", "rev-vdW-DF2 single points on 5 structures in the DFT code, with a search for lower electronic states (76 atoms): 392 s on 16 vCPUs (AMD EPYC).", "RPBE single points on 5 structures in the DFT code, with a search for lower electronic states (76 atoms): 1,044 s on 16 vCPUs (Intel Xeon).", "HSE06-D3(BJ) single points on 5 structures in the DFT code, with a search for lower electronic states (76 atoms): 67 s on one H200.", "r²SCAN+rVV10 force constants by finite differences in the DFT code, 6 runs (71 to 76 atoms): 182 to 2,538 s each on 16 vCPUs (AMD EPYC, Intel Xeon).", "r²SCAN+rVV10 force constants by finite differences in the DFT code (5 atoms): 55 s on 8 vCPUs (AMD EPYC).", "single points of a molecule or a capped cluster in HSE06-D3(BJ), ωB97M-V, r²SCAN+rVV10, in a triple-zeta basis, in the DFT code, 5 runs (5 to 23 atoms): 9 to 32 s each on 8 vCPUs (AMD EPYC, Intel Xeon).", "CCSD(T) of a molecule or a capped cluster in a triple-zeta basis, with MP2 in a quadruple-zeta one, in the DFT code, 2 runs (23 atoms): 158 to 173 s each on 32 vCPUs (AMD EPYC, Intel Xeon).", "CCSD(T) of a molecule or a capped cluster in a triple-zeta basis, with MP2 in a quadruple-zeta one, in the DFT code, 2 runs (18 atoms): 47 to 60 s each on 16 vCPUs (AMD EPYC).", "CCSD(T) of a molecule or a capped cluster in a triple-zeta basis, with MP2 in a quadruple-zeta one, in the DFT code (5 atoms): 25 s on 8 vCPUs (Intel Xeon)."]}